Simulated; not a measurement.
{"title": "CH₃F breaking its C–F bond, on bare Ni(100)", "sort": "an etchant's dissociation", "process": "chemical etching, by neutral molecules or atoms in a vacuum, with no ions, light or solvent", "equation": "the surface + CH₃F(g) → CH₃ (on 2 Ni) + F (on 2 Ni)", "notation": "A star marks an atom that is bound to the rest of the solid, a dot a dangling bond, and (g) one molecule or atom in the gas.", "surface": "bare Ni(100).", "molecules": ["CH₃F, fluoromethane"], "series": [{"series": "A molecule breaks one of its bonds on a bare surface (the surface: bare Ni(100))", "what_changes": "the etchant", "here": "CH₃F"}, {"series": "A molecule breaks one of its bonds on a bare surface (the etchant: CH₃F)", "what_changes": "the surface and its site", "here": "bare Ni(100)"}], "method": {"slab": "The slab was cut from the bulk crystal, with 4 atomic layers. The lowest 2 are held at the bulk's places. For this record DFT relaxed all but the 32 held atoms of the slab's 64 (Ni₆₄), in a periodic cell of 9.80 by 9.80 Å at 90° (0.96 nm²) that is 22.5 Å high.", "dft": "Plane-wave PAW DFT, with a cutoff of 570 eV (around which the plane waves fade out), a 3×3 mesh of k-points centred on Γ, Gaussian smearing of 0.2 eV and a dipole correction. Each gas is one molecule in a box, at the same cutoff. Structures were converged on r²SCAN+rVV10's own forces, to 0.03 eV/Å unless a doubt says otherwise, by our optimiser, in which a learned potential only chooses the next point. Each energy is then a single point with a search for lower electronic states, magnetic ones included. That search keeps the metal's magnetic order.", "search": "Paths were searched with the potential PET-MAD (PET-MAD-S 1.6, learned from r²SCAN without spin), with D3(BJ) added. From 3 choices of reacting atoms it relaxed 96 poses with the bonds half made, tried to climb from 16 of them to saddles, and drove the bonds from 10 other starts, and found 4 paths, repeats included. The choices were of these sorts: with only F drawn to Ni; with F drawn to Ni and C to Ni. 4 of the lowest paths were then tried in DFT. The record gives one that runs downhill from the gas if there is one, and otherwise the lowest, preferring those without side reactions. Each saddle has a negative curvature in DFT, and was followed down on both sides. A lower path, or another reaction altogether, may exist. Any barrier between the gas and the path's start wasn't searched for in DFT. Beside those counts, a second search from 31 new starts, with another learned potential, offered DFT two further paths. The path that is given came from it. The lowest product was sought from poses of the whole gas, and then by 396 relaxations in another learned potential, with the fragments set down at random sites or as in like cases' products. DFT relaxed 4 of the forms that those searches gave. The times that are listed leave out those searches' runs on the potentials.", "zero_point_terms": "They are harmonic, from the vibrations of 7 atoms at and around the reacting bonds, with all the others held.", "warnings": "The optimiser's points go through the program's interface for dynamics, which can warn of a trajectory's energy whenever the search jumps to an unrelated structure. A real change of electronic state at a given structure shows against its single point, and is then listed as a doubt."}, "known_errors": ["This sort of step hasn't been checked against measurements. Where 17 saddles from the same search were set against experiments, mostly for small molecules on silicon and metals, r²SCAN+rVV10's energy from the gas was off by 0.38 eV on average (70% of their mean size), and too low in 16. In a related check of 14 measured bonds of H, O, Cl and I atoms to metals, r²SCAN+rVV10 overbound by a mean 12% (28% in the four with a halogen), where RPBE erred by 5%.", "In a random 44 steps with a whole barrier, a harder search from another seed moved that by a mean 0.04 eV (3%), and lowered no highest saddle by over 0.05 eV, but in two it found only a barrier 0.3 or 0.5 eV (5 or 48%) higher. Of eight with a partial or stray path, it lowered one by 1.05 eV (75% of those barriers' mean). Of 11 with no barrier, it gave a saddle in one. ", "Energies are electronic ones, extrapolated to no smearing, with no zero-point, thermal or entropy terms and no spin–orbit coupling. They hold for this slab and coverage, and the slab's size wasn't varied for this case."], "doubts": ["Some of these results are doubtful; see the notes after them."], "reacting_bonds": {"mechanism_searched": "One C–F bond parts. The halves were drawn towards open atoms of the surface, but are free to end anywhere, or to part further.", "site_and_mechanism": "with F drawn to Ni and C to Ni", "bonds_to_break": ["F69–C65"], "pairs_that_the_search_drew_together": ["Ni49–F69", "Ni50–C65"]}, "outcome": "One saddle was found on the path. ", "values": [{"quantity": "barrier", "definition": "The energy of the saddle less that of the path's start.", "eV": {"r²SCAN+rVV10": 0.88, "rev-vdW-DF2": 1.03, "RPBE": 1.11}, "agreement": "The slab's 2 methods with dispersion span 0.15 eV, or 17% of r²SCAN+rVV10's value.", "zero_point_term_to_add_eV": {"r²SCAN+rVV10": -0.13}}, {"quantity": "saddle's energy from the gas", "definition": "The energy of the saddle less that of the reactants apart. It's negative where the saddle lies below the gas's level.", "eV": {"r²SCAN+rVV10": 0.47, "rev-vdW-DF2": 0.83, "RPBE": 1.36}, "zero_point_term_to_add_eV": {"r²SCAN+rVV10": -0.1}}, {"quantity": "reverse barrier", "definition": "The energy of the saddle less that of the path's end.", "eV": {"r²SCAN+rVV10": 2.37, "rev-vdW-DF2": 2.08, "RPBE": 1.86}, "agreement": "The slab's 2 methods with dispersion span 0.29 eV, or 12% of r²SCAN+rVV10's value.", "zero_point_term_to_add_eV": {"r²SCAN+rVV10": -0.01}}, {"quantity": "largest rise", "definition": "Each method's own largest rise from one state to a later one, between the reactants and the products, among the states that it calculated. In r²SCAN+rVV10 it's from the path's start to the saddle.", "eV": {"r²SCAN+rVV10": 0.88, "rev-vdW-DF2": 1.03, "RPBE": 1.36}, "agreement": "The slab's 2 methods with dispersion span 0.15 eV, or 17% of r²SCAN+rVV10's value.", "zero_point_term_to_add_eV": {"r²SCAN+rVV10": -0.13}}, {"quantity": "adsorption energy", "definition": "The energy of the path's start less that of the reactants apart. It's negative where the gas binds, before it reacts. Only places near the reacting sites were searched.", "eV": {"r²SCAN+rVV10": -0.41, "rev-vdW-DF2": -0.19, "RPBE": 0.25}, "zero_point_term_to_add_eV": {"r²SCAN+rVV10": 0.03}}, {"quantity": "reaction energy", "definition": "The energy of the path's end less that of the reactants apart. It's negative where the step releases energy. The product is the minimum in which this path ends, and may not be the lowest.", "eV": {"r²SCAN+rVV10": -1.91, "rev-vdW-DF2": -1.24, "RPBE": -0.5}, "zero_point_term_to_add_eV": {"r²SCAN+rVV10": -0.09}}], "rate_constants": {"about": "log₁₀ of rates in s⁻¹ over one saddle at one site, by harmonic transition-state theory. Each takes its method's energies, and r²SCAN+rVV10's quantum vibrations of the atoms that the zero-point terms cover, with those under 50 cm⁻¹ raised to that. The spread is that of the methods with dispersion. It isn't the whole error, since tunnelling, other paths, anharmonic motion and the other atoms' entropy are left out. None is given where a barrier is too low for the theory, or from a molecule that the method binds by under 3kT. They haven't been checked against measurements, and aren't rates of growth or etching.", "tables": [{"of": "From the gas over the saddle. It's for a free site and an ideal gas at 1 Torr, and holds while adsorbed molecules mostly desorb again. None is given where they would mostly fill the site.", "rates": [{"celsius": 25, "log10_per_second": {"r²SCAN+rVV10": -3.8, "rev-vdW-DF2": -10.0, "RPBE": -18.9}, "spread_in_decades": 6.2}, {"celsius": 250, "log10_per_second": {"r²SCAN+rVV10": -0.6, "rev-vdW-DF2": -4.1, "RPBE": -9.2}, "spread_in_decades": 3.5}, {"celsius": 600, "log10_per_second": {"r²SCAN+rVV10": 1.4, "rev-vdW-DF2": -0.7, "RPBE": -3.8}, "spread_in_decades": 2.1}]}, {"of": "From the path's start over the saddle. The molecule can desorb instead, so this doesn't rank gases by how readily they react.", "rates": [{"celsius": 25, "log10_per_second": {"r²SCAN+rVV10": -0.4, "rev-vdW-DF2": -2.9, "RPBE": null}, "spread_in_decades": 2.5}, {"celsius": 250, "log10_per_second": {"r²SCAN+rVV10": 5.3, "rev-vdW-DF2": 3.9, "RPBE": null}, "spread_in_decades": 1.4}, {"celsius": 600, "log10_per_second": {"r²SCAN+rVV10": 8.4, "rev-vdW-DF2": null, "RPBE": null}}]}, {"of": "Backwards from the path's end over the saddle.", "rates": [{"celsius": 25, "log10_per_second": {"r²SCAN+rVV10": -26.2, "rev-vdW-DF2": -21.1, "RPBE": -17.5}, "spread_in_decades": 5.1}, {"celsius": 250, "log10_per_second": {"r²SCAN+rVV10": -8.6, "rev-vdW-DF2": -5.8, "RPBE": -3.7}, "spread_in_decades": 2.8}, {"celsius": 600, "log10_per_second": {"r²SCAN+rVV10": 0.7, "rev-vdW-DF2": 2.4, "RPBE": 3.6}, "spread_in_decades": 1.7}]}]}, "notes": ["A separate search over sites and conformers found no product of this equation alone that lies more than 0.05 eV below this path's."], "states": {"about": "All of these are r²SCAN+rVV10's, unless a key names another method. An atom's number is its place in the cell, and a bonded neighbour is any atom within about 1.3 times the sum of the covalent radii, which at a saddle can be a mere contact. Energies count from the surface before the step, with any arriving gas far away. An imaginary wavenumber is from DFT's curvature along a direction that the optimiser's model gave, so its size is a lower limit. Stiff vibrations are the harmonic ones above 1300 cm⁻¹, of the atoms around the reacting bonds alone. Atoms' moments are Hirshfeld's. Where a molecule has no bound empty level, its LUMO is a state of its box. A d band's centre is taken from 10 eV below the Fermi level to 5 eV above. The dipole is the whole cell's, and is positive where its positive end is on top.", "in_order": [{"state": "the surface before the step", "is": "a minimum", "bonded_neighbours_Å": {"Ni49": "8 Ni at 2.41 to 2.45", "Ni50": "8 Ni at 2.41 to 2.45"}, "bader_charges_e": {"Ni49": -0.01, "Ni50": -0.01}, "moments_muB": {"cell": 48.78, "Ni49": 0.77, "Ni50": 0.78}, "work_function_eV": 5.03, "d_band_centres_from_the_fermi_level_eV": {"Ni49": -1.77, "Ni50": -1.77}, "cell's_moment_by_method_muB": {"r²SCAN+rVV10": 48.8, "rev-vdW-DF2": 42.5, "RPBE": 43.7}, "dipole_e_Å": 0.0}, {"state": "the arriving gas", "is": "a molecule of CH₃F", "lengths_Å": {"F69–C65": 1.39}, "stiff_vibrations_per_cm": [1481, 1491, 1491, 3025, 3110, 3112], "bonded_neighbours_Å": {"C65": "H67 1.09, H68 1.09, H66 1.09, F69 1.39", "F69": "C65 1.39"}, "bader_charges_e": {"C65": 0.62, "F69": -0.67}, "homo_lumo_gap_eV": {"r²SCAN+rVV10": 8.36}}, {"state": "the path's start", "is": "a minimum", "energy_eV": -0.41, "lengths_Å": {"F69–C65": 1.42, "Ni49–F69": 3.33, "Ni50–C65": 3.12}, "stiff_vibrations_per_cm": [1459, 1470, 1473, 3031, 3128, 3154], "bonded_neighbours_Å": {"Ni49": "8 Ni at 2.39 to 2.49", "Ni50": "F69 2.13, 8 Ni at 2.46 to 2.51", "C65": "H67 1.09, H68 1.09, H66 1.09, F69 1.42", "F69": "C65 1.42, Ni50 2.13"}, "bader_charges_e": {"Ni49": -0.02, "Ni50": 0.19, "C65": 0.51, "F69": -0.68, "sum over the atoms from the gas": -0.02}, "moments_muB": {"cell": 48.8, "Ni49": 0.78, "Ni50": 0.9, "C65": -0.01, "F69": 0.01}, "work_function_eV": 4.24, "dipole_e_Å": 0.42, "other_bonds_since_the_reactants": "Ni50–F69 formed"}, {"state": "the saddle", "is": "a saddle", "energy_eV": 0.47, "lengths_Å": {"F69–C65": 1.96, "Ni49–F69": 3.21, "Ni50–C65": 3.49}, "imaginary_wavenumber_per_cm": 517, "stiff_vibrations_per_cm": [1403, 1406, 3090, 3268, 3291], "bonded_neighbours_Å": {"Ni49": "8 Ni at 2.39 to 2.49", "Ni50": "F69 2.00, 8 Ni at 2.40 to 2.59", "C65": "H67 1.08, H68 1.08, H66 1.08", "F69": "Ni50 2.00, Ni54 2.00"}, "bader_charges_e": {"Ni49": -0.01, "Ni50": 0.24, "C65": 0.08, "F69": -0.66, "sum over the atoms from the gas": -0.35}, "moments_muB": {"cell": 49.36, "Ni49": 0.79, "Ni50": 0.87, "C65": 0.36, "F69": 0.05}, "work_function_eV": 4.41, "dipole_e_Å": 0.33, "other_bonds_since_the_reactants": "Ni54–F69 formed"}, {"state": "the path's end", "is": "a minimum", "energy_eV": -1.91, "lengths_Å": {"F69–C65": 3.03, "Ni49–F69": 2.96, "Ni50–C65": 3.49}, "stiff_vibrations_per_cm": [1301, 1422, 2608, 2999, 3069], "bonded_neighbours_Å": {"Ni49": "8 Ni at 2.37 to 2.48", "Ni50": "F69 1.93, 8 Ni at 2.40 to 2.58", "C65": "H66 1.09, H67 1.10, H68 1.13, Ni55 1.98, Ni51 2.11", "F69": "Ni50 1.93, Ni54 1.93"}, "bader_charges_e": {"Ni49": 0.03, "Ni50": 0.29, "C65": -0.35, "F69": -0.71, "sum over the atoms from the gas": -0.99}, "moments_muB": {"cell": 48.9, "Ni49": 0.82, "Ni50": 0.91, "C65": -0.01, "F69": 0.06}, "work_function_eV": 4.95, "dipole_e_Å": 0.05, "other_bonds_since_the_reactants": "Ni50–F69, Ni51–C65, Ni51–H68, Ni54–F69 and Ni55–C65 formed"}]}, "structures": {"about": "Positions in Å of the reacting groups and the atoms that hold them, with the vacuum along +z. The minima and saddles are r²SCAN+rVV10's. The slab is periodic in its plane, so two bonded atoms may be printed a cell apart.", "the path's start": "Ni49 4.90 4.87 11.16; Ni50 4.88 7.36 11.31; Ni51 4.90 9.83 11.15; Ni54 7.38 7.35 11.16; Ni55 7.35 9.80 11.16; C65 5.02 8.48 14.22; H66 5.86 9.10 13.92; H67 5.09 8.16 15.26; H68 4.07 8.98 14.01; F69 5.06 7.29 13.43", "the saddle": "Ni49 4.89 4.87 11.16; Ni50 4.83 7.35 11.28; Ni51 4.89 9.83 11.15; Ni54 7.42 7.35 11.28; Ni55 7.36 9.84 11.15; C65 6.11 8.63 14.27; H66 7.02 9.15 14.02; H67 6.13 7.86 15.02; H68 5.17 9.10 14.03; F69 6.12 7.34 12.80", "the path's end": "Ni49 4.88 4.86 11.16; Ni50 4.83 7.34 11.27; Ni51 4.90 9.84 11.26; Ni54 7.42 7.33 11.27; Ni55 7.35 9.83 11.23; C65 6.26 10.10 12.86; H66 6.43 11.07 13.32; H67 6.77 9.31 13.43; H68 5.17 9.87 13.05; F69 6.12 7.08 12.68"}, "notes_on_the_results": {"doubts": ["Another proposed path, which might be lower, came to nothing in DFT. It reacted in another way first."]}, "run_times": ["search for the step's paths with the learned potential PET-MAD and D3(BJ) (69 atoms): 3,494 s on 16 vCPUs (AMD EPYC).", "starts for a second search with the learned potential PET-MAD and D3(BJ) (69 atoms): 307 s on 8 vCPUs (AMD EPYC).", "searches for saddles and their ends with a learned potential, and not DFT (69 atoms): 86 s on one shared H100.", "single points on a second search's paths with the learned potential PET-MAD and D3(BJ) (69 atoms): 32 s on 4 vCPUs (AMD EPYC).", "r²SCAN+rVV10 relaxation, with the learned potential PET-MAD choosing the steps, 6 runs (64 to 69 atoms): 1,237 to 3,076 s each on 16 vCPUs (AMD EPYC, AMD EPYC 9755, Intel Xeon 6975P-C, Intel Xeon Platinum 8488C).", "r²SCAN+rVV10 single point, with a search for lower electronic states, 9 runs (64 to 69 atoms): 957 to 2,427 s each on 16 vCPUs (AMD EPYC, AMD EPYC 9755, Intel Xeon 6975P-C, Intel Xeon Platinum 8375C).", "r²SCAN+rVV10 relaxation of a molecule in the DFT code, with the learned potential PET-MAD choosing the steps (5 atoms): 12 s on 8 vCPUs (AMD EPYC).", "r²SCAN+rVV10 single point of a molecule in the DFT code, with a search for lower electronic states (5 atoms): 22 s on 8 vCPUs (AMD EPYC).", "r²SCAN+rVV10 search for saddles and their ends in the DFT code, with the learned potential PET-MAD choosing the steps (69 atoms): 42,392 s on 16 vCPUs (AMD EPYC).", "rev-vdW-DF2 single point of a molecule in the DFT code, with a search for lower electronic states (5 atoms): 15 s on 8 vCPUs (AMD EPYC).", "RPBE single point of a molecule in the DFT code, with a search for lower electronic states (5 atoms): 9 s on 8 vCPUs (AMD EPYC).", "rev-vdW-DF2 single point, with a search for lower electronic states (64 atoms): 347 s on 16 vCPUs (Intel Xeon).", "RPBE single point, with a search for lower electronic states (64 atoms): 340 s on 16 vCPUs (Intel Xeon).", "rev-vdW-DF2 single points on 3 structures in the DFT code, with a search for lower electronic states (69 atoms): 599 s on 16 vCPUs (AMD EPYC).", "RPBE single points on 3 structures in the DFT code, with a search for lower electronic states (69 atoms): 692 s on 16 vCPUs (AMD EPYC).", "r²SCAN+rVV10 force constants by finite differences in the DFT code, 4 runs (64 to 69 atoms): 2,607 to 7,900 s each on 16 vCPUs (AMD EPYC, AMD EPYC 9755, Intel Xeon).", "r²SCAN+rVV10 force constants by finite differences in the DFT code (5 atoms): 70 s on 8 vCPUs (AMD EPYC)."]}